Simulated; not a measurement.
{"formula": "GdErH2Br4", "space_group": "P-6m2", "property": "Mössbauer parameters", "of": {"nucleus": "155Gd"}, "method": {"name": "r²SCAN+rVV10", "program": "our DFT code", "known_error": "In our tests its isomer shifts missed 17 measured ones by 0.02 mm/s on average, of a range of 0.7."}, "notes": ["The parameters are for atoms at rest. Velocities are for the γ ray of 86.5 keV. The coupling is eQVzz, for the ground level's tabulated quadrupole moment Q of +1270 mb (Stone, IAEA, INDC(NDS)-0833, 2021).", "Spin–orbit coupling is left out, which can move the gradients at and beside Gd. In our tests it moved some heavy elements' by next to nothing, and Bi's in Bi₂Se₃ by over half.", "The gradients are those of the magnetic state, whose order, uneven filling of the orbitals or slight distortion can give a site a gradient or an asymmetry that the structure's symmetry forbids.", "The remaining notes are on the crystal's structure and ground state.", "Er is calculated as trivalent, with its 4f electrons held in the core, so their moment and levels are left out. Its PAW file is pslibrary's, regenerated with an added f projector that was set by agreement with VASP.", "The gap in r²SCAN+rVV10 is usually too narrow, but the 4f levels that are left out, above all Pr's and Tb's, can really lie inside a wide gap, and make the real one narrower still.", "r²SCAN+rVV10 can choose the wrong magnetic order, or give one to a crystal that really has none."], "values": {"sites": {"Gd": {"isomer_shift_mm_per_s": 0.59, "quadrupole_coupling_mm_per_s": 4.11, "Vzz_1e21_V_per_m2": 9.34, "asymmetry": 0.0, "Vzz_axis": "along c"}}}, "structure": {"cell": {"a": 3.811, "c": 13.971}, "sites": [["Gd", "1a", 0, 0, 0], ["Er", "1b", 0, 0, 0.5], ["H", "1c", "1/3", "2/3", 0], ["H", "1f", "2/3", "1/3", 0.5], ["Br", "2h", "1/3", "2/3", 0.3655], ["Br", "2i", "2/3", "1/3", 0.1386]], "relaxed_in": "r²SCAN+rVV10", "starting_structure": "a calculated one from the Open Quantum Materials Database"}, "ground_state": {"method": "r²SCAN+rVV10", "program": "our DFT code", "energy_above_hull_meV_per_atom": 3, "magnetic_order_without_the_4f_moments_of_Er": "antiferromagnetic"}, "notes_on_the_results": {"notes": ["No hyperfine field is given, since in our tests at Eu and Gd its contact part was 3 to 8 times the whole measured field.", "The isomer shift is against a source in SmPd₃, from the density at the nucleus by a straight line that is fitted to the measured shifts of 17 sites. Thirteen of those sites are in closely related silicides, and none is in an oxide. In our tests on three metals, Vzz was 0.4 to 1.6 times the measured one. Any hyperfine field from the 4f moments of Er is left out."]}, "run_times": {"this_property": ["Our DFT code, r²SCAN+rVV10 single point with electric field gradients (32 atoms, 144 k-points, spin-polarised): 2.4 min on 16 vCPUs (Intel Xeon)."]}}